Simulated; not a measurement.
{"formula": "BaCa(CO3)2", "space_group": "P321", "property": "refractive index and optical absorption", "method": {"name": "r²SCAN by independent particles, moved to HSE06's gap, without excitons, local fields, phonons or spin–orbit coupling", "program": "dft", "known_error": "In our tests on 54 crystals with direct gaps over 1.2 eV, it missed the refractive index measured below the gap by 3% on average, while Abbe numbers were about a quarter too high, and absorption near the edge was often only half the measured."}, "notes": ["Local fields, which are strong in a molecule or a molecular ion, would lower the index most along its bonds, and can halve the birefringence, though they hardly changed a carbonate's.", "The onsets share the error of HSE06's gap. In our tests on 19 crystals other than halides to which it gave over 6 eV, HSE06 missed the measured gap, mostly an edge of absorption, by 0.65 eV on average, and was usually too narrow.", "The remaining notes are on the crystal's structure and ground state.", "The gap in r²SCAN is typically 20 to 30% too narrow, by our tests."], "values": {"refractive_index_at_long_wavelengths": 1.65, "electronic_permittivity": 2.72, "refractive_index_at_589_nm": 1.66, "refractive_index_at_589_nm_by_polarisation": {"across c": 1.72, "along c": 1.55}, "birefringence_at_long_wavelengths": 0.153, "birefringence_at_589_nm": 0.16, "abbe_number": 66, "onset_of_direct_absorption_at_1_per_μm_eV": 7.06, "onset_above_band_gap_eV": 0.96, "onset_of_direct_absorption_at_10_per_μm_eV": 8.26, "direct_absorption_at_589_nm_per_μm": 0, "efficiency_of_an_ideal_solar_cell_0.5_μm_thick_by_direct_absorption_percent": 0.0}, "measured": ["Measured: refractive index 1.672 (paralstonite, at 589 nm, in the basal plane).", "Measured: refractive index 1.527 (paralstonite, at 589 nm, along c)."], "structure": {"cell": {"a": 8.69, "c": 6.125}, "sites": [["Ba", "3e", 0.3122, 0, 0], ["Ca", "3f", 0.6387, 0, 0.5], ["C", "2c", 0, 0, 0.2656], ["C", "2d", "1/3", "2/3", 0.1833], ["C", "2d", "1/3", "2/3", 0.6439], ["O", "6g", 0.0051, 0.8547, 0.2593], ["O", "6g", 0.1791, 0.6539, 0.1807], ["O", "6g", 0.1902, 0.5139, 0.6401]], "relaxed_in": "r²SCAN", "starting_structure": "a measured one from the Crystallography Open Database"}, "ground_state": {"method": "r²SCAN", "program": "dft", "energy_above_hull_meV_per_atom": 0, "magnetic_order": "none"}, "notes_on_the_results": {"notes": ["Every transition is moved up by 1.31 eV, which makes the least direct gap 6.10 eV, as in HSE06. That is also its band gap.", "The transition across r²SCAN's least direct gap, at Γ, is forbidden or nearly so: its Kane energy 2|p|²/m is under 0.01 eV. The first transition at that point whose mean Kane energy is 1 eV or more lies 1.99 eV higher.", "Direct absorption that is under 1 per μm, but can still matter in a thick piece, begins at the least direct gap of 6.10 eV.", "Some polarisation reaches 1 per μm at 6.96 eV, and at 8.02 eV all of them do, a spread of 1.07 eV. By axis, it is first reached at 6.96 eV across c and 8.02 eV along c.", "Up to 13 eV, the mean ε₂, smoothed, has peaks of 6.2 at 9.1 eV, 2.7 at 10.7 eV and 2.3 at 12.3 eV."]}, "run_times": {"this_property": ["HSE06 single point (30 atoms, 18 k-points): 16 s on 16 vCPUs (AMD EPYC).", "r²SCAN single point with independent-particle optics, 2 runs (30 atoms, 60 k-points): 43 s (1 k-point for the optics, 86 empty bands) and 18 min (117 empty bands) on 4 vCPUs (AMD EPYC).", "Together these used 80 vCPU-minutes."]}}